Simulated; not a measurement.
{"material": "A free film of monoclinic (P2₁/c) HfO2 with (-101) faces, 8 layers of cations thick, at its crystal's own lattice, with 1 × (O replaced by 2 F) on each face of the cell", "series": ["A free film of monoclinic (P2₁/c) HfO2 with (-101) faces, 8 layers of cations thick, at its crystal's own lattice, with both faces ended alike. What changes is the ending.", "A free film of HfO2 with faces that come from the fluorite cube's {110}, 8 layers of cations thick, at its crystal's own lattice, with 1 × (O replaced by 2 F) on each face of the cell. What changes is the phase and its face.", "A free film of a compound in the phase monoclinic (P2₁/c) with (-101) faces, 8 layers of cations thick, at its crystal's own lattice, with 1 × (O replaced by 2 F) on each face of the cell. What changes is the compound.", "A free film of monoclinic (P2₁/c) HfO2 with (-101) faces, 8 layers of cations thick, at its crystal's own lattice, with n × (O replaced by 2 F) on each face of the cell. What changes is the number n."], "method": "Plane-wave PAW DFT in VASP 6.6.1, with static nuclei and a 600 eV cutoff, on a neutral periodic film of Hf16O30F4 with 14 Å of vacuum and a dipole correction. It was cut from the crystal's r²SCAN+rVV10 structure (indexed on a cell of 5.087, 5.183 and 5.249 Å at 90.0°, 99.3° and 90.0°), with a face of 5.183 × 6.693 Å at 90.0°. Energies are on a 2×1 k-mesh that is shifted off Γ. Levels are on a 2×2 one with Γ, which can miss a band's edge, and so are HSE06's energies, as differences from r²SCAN+rVV10's. One-shot HSE06 is HSE06's energy and levels on r²SCAN+rVV10's orbitals, without self-consistency. There is no vibrational energy, substrate or electrode. The learned potential PET-MAD, with an electrostatic term of ours, relaxed 572 arrangements of a face on 2 cuts of the crystal, with the inside held, and then 27 whole films. With its steps, r²SCAN+rVV10 relaxed 1 structure. No larger cell was searched, and no other phase unless the film fell into it. Every atom was free, with no symmetry. The other functionals' values are single points on that structure and on its crystal's. By our own marks, a film keeps its phase if at most a twentieth of its middle layers' bonds break, as few are new, and as vectors they lie within 0.42 Å of the crystal's on average. A bond that moves by over 1.2 Å counts as broken.", "known_errors": ["We have no measured energy for this sort of ending.", "The crystals' ionisation energies in HSE06, one-shot or self-consistent, against 9 from photoemission on oxides and GaN: 7% off on average (our mark is 10%), and 3 are too large in size; the changes between them are 71% off (mark 50%), and 24 of 27 go the right way. This missed our marks.", "A search with twice the effort, from another seed, found a lower form, by over 0.02 J/m², in 3 of 34 films with an ending or moved ions that keep their phase. The largest gain was 0.09 J/m², or 8% of their mean surface energy.", "The records give the forms so found, but a film with no such start may have missed as much.", "In PBEsol, Quantum ESPRESSO's energies for each area differ from VASP's by 1.1% on average, in 82 of our bare films.", "On average over the 348 of our bare HfO2 films that had both, one-shot HSE06 differs from self-consistent HSE06 by 0.3% in the energy for each area, +0.05 eV (+0.6%) in the ionisation energy and +0.13 eV (+2.5%) in the gap.", "Another code, our DFT code, with its own PAW files, puts the polar, antipolar and tetragonal crystals' r²SCAN+rVV10 energies over the monoclinic's within 2.1 meV per cation of VASP's, and within 3.5%."], "thickness_at_the_crystal's_density_nm": 1.57, "r²SCAN+rVV10_phase": "Of the 78 bonds that its middle has as cut, it has broken 0, and it has made 0 new. As vectors they lie 0.08 Å from the crystal's. The coordination there is 6.7. So it keeps its phase.", "energies": {"about": "The film's energy over that of its crystal and the gases, for the area of its two faces, so it's their mean. The cell takes up 4 HF and gives off 2 H2O, as free molecules at 0 K.", "surface_energy_J_per_m2": {"r²SCAN+rVV10": 0.518, "r²SCAN": 0.28, "PBEsol": 0.284, "LDA": 0.433, "one-shot HSE06": 0.194, "HSE06": 0.189, "spread_as_percent_of_the_main_value": 64}, "the_compound's_usual_phase": "monoclinic (P2₁/c)", "the_film's_energy_over_that_phase's_crystal_and_the_gases_meV_per_cation": {"r²SCAN+rVV10": 140.3, "r²SCAN": 75.8, "PBEsol": 77.0, "LDA": 117.2, "one-shot HSE06": 52.5, "HSE06": 51.2}, "coverage": "2.88 × (O replaced by 2 F) per nm²", "energy_of_the_change_from_the_bare_film_eV": {"for": "each (O replaced by 2 F)", "r²SCAN+rVV10": -2.883, "r²SCAN": -2.892, "PBEsol": -2.622, "LDA": -2.772, "one-shot HSE06": -2.768, "HSE06": -2.767, "methods_agree_on_the_sign": "yes"}}, "r²SCAN+rVV10_stress": {"about": "The film's stress beyond its crystal's, as the mean of its two faces. It's positive where a face would shrink, and x is along the cell's first axis.", "surface_stress_N_per_m": {"xx": 0.74, "yy": 2.23, "xy": 0.01}}, "levels_eV": {"the_top's_vacuum_over_the_bottom's": {"r²SCAN+rVV10": 0.0, "r²SCAN": 0.0, "PBEsol": 0.0, "LDA": 0.0, "HSE06": 0.0}, "about_the_edges": "Against the vacuum beside each face. The film's own edges are its last filled and first empty levels, wherever in the film they lie. The crystal's edges are those of the bulk, placed by the mean potential at the middle layers' cations, so they leave out surface states and confinement.", "the_film's_own_edges": {"r²SCAN+rVV10": {"top": {"ionisation_energy": 8.73, "electron_affinity": 4.02}, "bottom": {"ionisation_energy": 8.73, "electron_affinity": 4.02}, "gap": 4.71}, "one-shot HSE06": {"top": {"ionisation_energy": 9.47, "electron_affinity": 3.54}, "bottom": {"ionisation_energy": 9.47, "electron_affinity": 3.54}, "gap": 5.93}, "HSE06": {"top": {"ionisation_energy": 9.54, "electron_affinity": 3.71}, "bottom": {"ionisation_energy": 9.54, "electron_affinity": 3.71}, "gap": 5.83}}, "the_crystal's_edges": {"r²SCAN+rVV10": {"top": {"ionisation_energy": 8.72, "electron_affinity": 4.16}, "bottom": {"ionisation_energy": 8.72, "electron_affinity": 4.16}, "gap": 4.55}, "one-shot HSE06": {"top": {"ionisation_energy": 9.46, "electron_affinity": 3.7}, "bottom": {"ionisation_energy": 9.46, "electron_affinity": 3.7}, "gap": 5.76}, "HSE06": {"top": {"ionisation_energy": 9.53, "electron_affinity": 3.87}, "bottom": {"ionisation_energy": 9.53, "electron_affinity": 3.87}, "gap": 5.66}}, "change_in_the_crystal's_ionisation_energy_from_the_bare_film_as_the_faces'_mean": {"r²SCAN+rVV10": 1.68, "one-shot HSE06": 1.68, "HSE06": 1.79, "methods_agree_on_the_sign": "yes"}}, "r²SCAN+rVV10_structure": {"about": "Coordinations are Hoppe's effective ones, with their weighted bond lengths. An anion's charge is Bader's, with its hydrogens'. A face's anions are those down to 1.2 Å under its outer layer of cations.", "space_group_within_0.05_A": "P2_1", "its_cut_leaves_two_like_faces": true, "the_crystal": {"coordination": 6.8, "bond_A": 2.125, "bader_charge_e": 2.65, "anions": ["4 O on 3 cations at 2.08 Å, -1.30 e", "4 O on 4 cations at 2.19 Å, -1.35 e"]}, "layers_of_cations_from_the_top": {"coordination": [5.6, 6.7, 6.7, 6.8, 6.8, 6.7, 6.7, 5.6], "bond_A": [2.065, 2.125, 2.126, 2.125, 2.125, 2.126, 2.125, 2.065], "bader_charge_e": [2.67, 2.66, 2.65, 2.65, 2.65, 2.65, 2.66, 2.67]}, "spacings_between_them_A": [1.843, 2.048, 1.979, 1.97, 1.978, 2.048, 1.843], "their_changes_from_the_crystal's_percent": [-6.4, 4.0, 0.5, 0.1, 0.5, 4.0, -6.4], "each_face's_anions_and_any_foreign_ones_inside": {"top": ["1 F on 1 cation at 1.89 Å, -0.68 e", "1 F on 2 cations at 2.17 Å, -0.75 e", "4 O on 3 cations at 2.09 Å, -1.30 e"], "bottom": ["1 F on 1 cation at 1.89 Å, -0.68 e", "1 F on 2 cations at 2.17 Å, -0.75 e", "4 O on 3 cations at 2.09 Å, -1.30 e"]}, "cell_A": [[5.183, 0.0, 0.0], [0.0, 6.693, 0.0], [0.0, 0.0, 32.1]], "fractional_positions": {"F": "0.9811 0.1242 0.7823; 0.8630 0.7882 0.7437; 0.3630 0.7247 0.2562; 0.4809 0.3882 0.2177", "Hf": "0.9818 0.1066 0.7234; 0.0355 0.5946 0.7036; 0.5456 0.3436 0.6655; 0.4636 0.8675 0.6467; 0.9617 0.6064 0.5999; 0.0433 0.1260 0.5847; 0.5433 0.8679 0.5394; 0.4618 0.3852 0.5220; 0.9618 0.1280 0.4780; 0.0433 0.6453 0.4606; 0.5434 0.3872 0.4153; 0.4617 0.9068 0.4001; 0.9637 0.6457 0.3533; 0.0455 0.1696 0.3344; 0.5355 0.9184 0.2964; 0.4817 0.4064 0.2766", "O": "0.7738 0.3795 0.7172; 0.2485 0.3308 0.7111; 0.2133 0.8834 0.6963; 0.6922 0.0534 0.6811; 0.7561 0.6442 0.6587; 0.2667 0.5764 0.6491; 0.3222 0.1485 0.6299; 0.8300 0.3218 0.6196; 0.7595 0.9015 0.5964; 0.2457 0.8329 0.5886; 0.1743 0.4125 0.5651; 0.6719 0.5794 0.5578; 0.7452 0.1623 0.5349; 0.2598 0.0916 0.5271; 0.3335 0.6738 0.5033; 0.8335 0.8394 0.4967; 0.7599 0.4216 0.4729; 0.2453 0.3508 0.4651; 0.1718 0.9338 0.4422; 0.6743 0.1007 0.4348; 0.7456 0.6803 0.4113; 0.2596 0.6117 0.4035; 0.3302 0.1915 0.3804; 0.8224 0.3647 0.3701; 0.7666 0.9368 0.3509; 0.2561 0.8689 0.3413; 0.1917 0.4598 0.3188; 0.7129 0.6297 0.3037; 0.7485 0.1824 0.2889; 0.2739 0.1336 0.2828"}}, "run_times": ["a crystal's r²SCAN+rVV10 relaxation in VASP, with steps from PET-MAD (12 atoms): 473 s on 16 vCPUs (AMD EPYC).", "a search of the faces with the learned potential PET-MAD, 7 runs (48 to 50 atoms): 101 to 237 s each on 16 vCPUs (AMD EPYC).", "a film's r²SCAN+rVV10 relaxation in VASP, with steps from PET-MAD, 2 runs (48 to 50 atoms): 478 to 532 s each on 16 vCPUs (AMD EPYC).", "relaxations with the learned potential PET-MAD, 4 runs (48 to 50 atoms): 35 to 50 s each on 8 vCPUs (AMD EPYC, Intel Xeon).", "a film's single points in VASP, in r²SCAN+rVV10, r²SCAN, PBEsol and the LDA, with Bader's charges by critic2, 2 runs (48 to 50 atoms): 663 to 763 s each on 16 vCPUs (AMD EPYC).", "a film's one-shot HSE06 single point in VASP, after one in r²SCAN+rVV10, 2 runs (48 to 50 atoms): 652 to 837 s each on 16 vCPUs (AMD EPYC, Intel Xeon).", "a film's HSE06 single point in VASP, after one in r²SCAN+rVV10, 2 runs (48 to 50 atoms): 3,932 to 5,948 s each on 32 vCPUs (AMD EPYC).", "a crystal's single points in VASP, in r²SCAN+rVV10, r²SCAN, PBEsol and the LDA, with Bader's charges by critic2 (12 atoms): 165 s on 8 vCPUs (Intel Xeon).", "a crystal's one-shot HSE06 single point in VASP, after one in r²SCAN+rVV10, 2 runs (12 atoms): 103 to 135 s each on 8 vCPUs (AMD EPYC, Intel Xeon).", "a crystal's HSE06 single point in VASP, after one in r²SCAN+rVV10 (12 atoms): 998 s on 16 vCPUs (AMD EPYC).", "a crystal's single points in VASP, in r²SCAN+rVV10, r²SCAN, PBEsol and the LDA, with Bader's charges by critic2 (12 atoms): 176 s on 16 vCPUs (AMD EPYC).", "a crystal's HSE06 single point in VASP, after one in r²SCAN+rVV10 (12 atoms): 583 s on 32 vCPUs (AMD EPYC).", "a molecule's r²SCAN+rVV10 relaxation in VASP, and its single points in the other functionals, 2 runs (2 to 3 atoms): 457 to 496 s each on 16 vCPUs (AMD EPYC)."]}